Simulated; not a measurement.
{"formula": "LaCu4Au", "space_group": "F-43m", "property": "Mössbauer parameters", "of": {"nucleus": "197Au"}, "method": {"name": "r²SCAN", "program": "dft", "known_error": "In our tests on ten salts, and no alloy, its splittings missed the measured ones by 0.4 mm/s on average, and by as much where they were small."}, "notes": ["The parameters are for atoms at rest. They are calculated with harder PAW data than usual. Velocities are for the γ ray of 77.3 keV.", "The line was fitted to shifts from −1.47 to +2.45 mm/s, so one outside that range may be further off.", "The values leave out spin–orbit coupling."], "structure": {"cell": {"a": 7.24}, "sites": [["La", "4a", 0, 0, 0], ["Cu", "16e", 0.623, 0.623, 0.623], ["Au", "4c", 0.25, 0.25, 0.25]], "relaxed_in": "r²SCAN", "starting_structure": "a calculated one from the Alexandria database"}, "values": {"sites": {"Au": {"isomer_shift_mm_per_s": null, "quadrupole_splitting_mm_per_s": 0}}}, "ground_state": {"method": "r²SCAN", "program": "dft", "energy_above_hull_meV_per_atom": 46, "magnetic_order": "none"}, "notes_on_the_results": {"notes": ["At Au the isomer shift comes out as +3.17 mm/s.", "By Löwdin's projections, Au's d orbitals hold 9.64 electrons. These counts move charge from anions to cations, so they compare only between sites with like neighbours, and to about 0.03 electron.", "The isomer shift is against a source in Pt, from the density at the nucleus by a straight line that is fitted to the measured shifts of 12 sites. It misses those by nearly a fifth of their range, so the shift isn't given as a value."]}, "run_times": {"this_property": ["r²SCAN single point with electric field gradients, 2 runs (6 atoms, 800 eV cutoff): 48 s (2,000 k-points) and 69 s (16×16×16 k-mesh) on 4 vCPUs (AMD EPYC).", "r²SCAN single point (6 atoms, 1,024 k-points): 18 s on 4 vCPUs (AMD EPYC).", "Together these used 9.0 vCPU-minutes."]}}